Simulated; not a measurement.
{"series": "chain-C6* (chain-C6 is a chain of bare carbon atoms, C6), on the clean faces of conductors", "what_changes": "the face", "about": "These values are gathered from the members' own records, and the series may have further members that aren't given here. A pair of members is compared in the methods that have both. The methods disagree on it if two put it in opposite orders, each by more than any stated margin, and it's otherwise too close to tell if one is within that margin. Signs are counted likewise. A percentage is null where the mean size is within the margin. Agreement between methods doesn't show that they're right.", "quantities": [{"quantity": "the energy of 6 CH4(g) → chain-C6* + 12 H2(g), in eV", "methods_and_checks": ["Plane-wave PAW DFT. rev-vdW-DF2 made the structures and vibrations, from starts that learned potentials proposed, and r²SCAN+rVV10, optB88-vdW and RPBE are single points on those structures. optB88-vdW is close kin to rev-vdW-DF2, so their agreement shows little, and RPBE has no dispersion, so it binds large fragments too weakly. A star marks what is adsorbed. Each fragment is alone in its cell on a clean face, where a film that grows is crowded and rough. Energies are electronic, with no zero-point energy unless they say so. Against 9 binding energies of H, O and small molecules on Ru, Rh and Ir, derived from measurements, the mean absolute error was 0.33 eV (29% of the mean size) in rev-vdW-DF2, 0.49 (43%) in r²SCAN+rVV10, 0.33 (29%) in optB88-vdW and 0.29 (25%) in RPBE. In rev-vdW-DF2, all of them were too strong. RPBE's error is mostly that of NH₃ and two alkanes, which it binds too weakly or not at all. In rev-vdW-DF2, 7 differences between them of over 0.2 eV (0.61 on average) were 25% off, and 100% had the right sign. So rev-vdW-DF2 missed our pass mark (0.2 eV and 25%, with differences under 50% off and 85% right in sign). Trends between faces are barely tested. No measured case had a halogen, a precursor or a large ligand, or was on Mo or a compound. No measured case had B, Si, P, a bare cluster or a C–C scission, and the error in an energy of formation grows with each atom."], "members": [{"member": "Al₃Sc(111)", "rev-vdW-DF2": 10.13, "r²SCAN+rVV10": 11.26, "optB88-vdW": 9.9, "RPBE": 11.81}, {"member": "Al₃Ta(110)", "rev-vdW-DF2": 11.11, "r²SCAN+rVV10": 12.37, "optB88-vdW": 11.01, "RPBE": 12.84}, {"member": "Al₃Ti(110)", "rev-vdW-DF2": 10.11, "r²SCAN+rVV10": 11.27, "optB88-vdW": 9.92, "RPBE": 12.09}, {"member": "C54-TiSi₂(111)", "note": "It moves an atom of the slab by 0.92 Å, so it doesn't simply lie on the face as that was cut.", "rev-vdW-DF2": 9.79, "r²SCAN+rVV10": 11.24, "optB88-vdW": 9.84, "RPBE": 11.86}, {"member": "CoAl(110)", "rev-vdW-DF2": 9.91, "r²SCAN+rVV10": 10.9, "optB88-vdW": 9.91, "RPBE": 11.52}, {"member": "CoSi(100)", "rev-vdW-DF2": 11.43, "r²SCAN+rVV10": 12.55, "optB88-vdW": 11.29, "RPBE": 12.86}, {"member": "CoSi₂(111)", "note": "It moves an atom of the slab by 0.99 Å, so it doesn't simply lie on the face as that was cut.", "rev-vdW-DF2": 11.56, "r²SCAN+rVV10": 12.68, "optB88-vdW": 11.62, "RPBE": 13.33}, {"member": "CsCl-type RuSi(110)", "rev-vdW-DF2": 11.76, "r²SCAN+rVV10": 13.04, "optB88-vdW": 11.72, "RPBE": 13.62}, {"member": "Ir(111)", "rev-vdW-DF2": 10.26, "r²SCAN+rVV10": 11.19, "optB88-vdW": 10.31, "RPBE": 12.0}, {"member": "Ir(211)", "rev-vdW-DF2": 9.2, "r²SCAN+rVV10": 9.87, "optB88-vdW": 9.65, "RPBE": 11.4}, {"member": "IrAl(110)", "rev-vdW-DF2": 11.46, "r²SCAN+rVV10": 12.52, "optB88-vdW": 11.49, "RPBE": 13.06}, {"member": "IrSi(011)", "rev-vdW-DF2": 11.98, "r²SCAN+rVV10": 13.14, "optB88-vdW": 11.78, "RPBE": 13.31}, {"member": "MnP-type RhSi(011)", "rev-vdW-DF2": 12.09, "r²SCAN+rVV10": 13.22, "optB88-vdW": 11.9, "RPBE": 13.45}, {"member": "Mo(110)", "rev-vdW-DF2": 6.62, "r²SCAN+rVV10": 7.29, "optB88-vdW": 6.86, "RPBE": 8.49}, {"member": "Mo(321)", "rev-vdW-DF2": 6.63, "r²SCAN+rVV10": 7.43, "optB88-vdW": 6.99, "RPBE": 8.71}, {"member": "Mo₃Si(110)", "rev-vdW-DF2": 10.22, "r²SCAN+rVV10": 11.51, "optB88-vdW": 10.42, "RPBE": 12.36}, {"member": "NbSi₂(10-12)", "rev-vdW-DF2": 8.78, "r²SCAN+rVV10": 10.09, "optB88-vdW": 8.75, "RPBE": 10.8}, {"member": "NiAl(110)", "rev-vdW-DF2": 11.66, "r²SCAN+rVV10": 12.66, "optB88-vdW": 11.61, "RPBE": 13.25}, {"member": "NiSi(111)", "note": "It moves an atom of the slab by 1.08 Å, so it doesn't simply lie on the face as that was cut.", "rev-vdW-DF2": 11.29, "r²SCAN+rVV10": 12.02, "optB88-vdW": 11.2, "RPBE": 13.23}, {"member": "NiSi₂(111)", "note": "It moves an atom of the slab by 1.27 Å, so it doesn't simply lie on the face as that was cut.", "rev-vdW-DF2": 12.06, "r²SCAN+rVV10": 13.56, "optB88-vdW": 11.76, "RPBE": 13.84}, {"member": "PtSi(011)", "rev-vdW-DF2": 11.99, "r²SCAN+rVV10": 13.01, "optB88-vdW": 11.69, "RPBE": 12.95}, {"member": "Rh(111)", "rev-vdW-DF2": 10.07, "r²SCAN+rVV10": 10.85, "optB88-vdW": 10.23, "RPBE": 12.0}, {"member": "Rh(211)", "rev-vdW-DF2": 8.74, "r²SCAN+rVV10": 9.45, "optB88-vdW": 9.14, "RPBE": 11.02}, {"member": "RhAl(110)", "rev-vdW-DF2": 11.44, "r²SCAN+rVV10": 12.48, "optB88-vdW": 11.35, "RPBE": 13.13}, {"member": "Ru(0001)", "rev-vdW-DF2": 9.03, "r²SCAN+rVV10": 9.84, "optB88-vdW": 9.26, "RPBE": 11.02}, {"member": "Ru(10-15)", "rev-vdW-DF2": 7.69, "r²SCAN+rVV10": 8.43, "optB88-vdW": 8.05, "RPBE": 9.87}, {"member": "RuAl(100)", "rev-vdW-DF2": 11.48, "r²SCAN+rVV10": 12.89, "optB88-vdW": 11.16, "RPBE": 12.58}, {"member": "TaSi₂(10-12)", "rev-vdW-DF2": 8.78, "r²SCAN+rVV10": 10.03, "optB88-vdW": 8.77, "RPBE": 10.81}, {"member": "tetragonal MoSi₂(112)", "rev-vdW-DF2": 9.84, "r²SCAN+rVV10": 11.02, "optB88-vdW": 9.82, "RPBE": 11.87}, {"member": "tetragonal WSi₂(112)", "rev-vdW-DF2": 9.87, "r²SCAN+rVV10": 10.99, "optB88-vdW": 9.87, "RPBE": 11.91}, {"member": "γ-TiAl(110)", "rev-vdW-DF2": 7.82, "r²SCAN+rVV10": 8.92, "optB88-vdW": 7.71, "RPBE": 9.89}, {"member": "δ-Ni₂Si(100)", "rev-vdW-DF2": 11.33, "r²SCAN+rVV10": 12.41, "optB88-vdW": 11.27, "RPBE": 12.79}, {"member": "θ-CuAl₂(001)", "rev-vdW-DF2": 10.64, "r²SCAN+rVV10": 11.75, "optB88-vdW": 10.36, "RPBE": 11.94}], "agreement": {"margin": 0.05, "all methods but RPBE": {"on_each_member's_sign": {"agree": 33, "disagree": 0}, "on_each_pair's_order": {"agree": 473, "disagree": 27, "too_close_to_tell": 28}}, "all methods": {"on_each_member's_sign": {"agree": 33, "disagree": 0}, "on_each_pair's_order": {"agree": 453, "disagree": 48, "too_close_to_tell": 27}}, "r²SCAN+rVV10 against rev-vdW-DF2": {"on_each_member's_sign": {"agree": 33, "disagree": 0}, "on_each_pair's_order": {"agree": 486, "disagree": 15, "too_close_to_tell": 27}, "mean_difference": 1.06, "mean_absolute_difference_as_percent_of_the_mean_size": 10.4, "mean_absolute_difference_in_changes_between_members_as_percent_of_their_mean_size": 14.9}, "optB88-vdW against rev-vdW-DF2": {"on_each_member's_sign": {"agree": 33, "disagree": 0}, "on_each_pair's_order": {"agree": 493, "disagree": 4, "too_close_to_tell": 31}, "mean_difference": -0.00485, "mean_absolute_difference_as_percent_of_the_mean_size": 1.6, "mean_absolute_difference_in_changes_between_members_as_percent_of_their_mean_size": 13.7}, "RPBE against rev-vdW-DF2": {"on_each_member's_sign": {"agree": 33, "disagree": 0}, "on_each_pair's_order": {"agree": 474, "disagree": 25, "too_close_to_tell": 29}, "mean_difference": 1.78, "mean_absolute_difference_as_percent_of_the_mean_size": 17.5, "mean_absolute_difference_in_changes_between_members_as_percent_of_their_mean_size": 21.5}}}]}